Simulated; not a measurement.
{"property": "how strain changes a point defect's energies", "host": "B20 CoSi", "formula": "CoSi", "defect": "Cu on a site of Co", "symbol": "Cu_Co", "method": "Plane-wave PAW DFT, in a supercell of 128 sites with 4×4×4 k-points, Methfessel–Paxton smearing of 0.2 eV and the defect's own symmetry, at 0 K and without vibrations, dispersion or spin–orbit coupling. It started on that site and was rattled and relaxed, and no other site was searched. PBEsol relaxed the atoms to 0.005 eV/Å without strain, and to 0.01 at each strain of the series. r²SCAN and RPBE each moved the atoms again, without strain. Each method has its own lattice and elastic constants, and its cutoff's middle is 390 eV in PBEsol, 570 eV in r²SCAN and 390 eV in RPBE. Each relaxed cell was searched for lower electronic states of that symmetry. A strained one starts from the unstrained structure and magnetic order, so another form may come lower under strain. Dipoles come from the stress less the perfect supercell's, averaged over the defect's own symmetry.", "known_error": "On about 4×4×4 k-points the main method (PBEsol, or RPBE in Fe, Co and Ni) missed 63 measured volumes of solutes and vacancies in elemental metals by just over 25% of their mean size on average, with every clear sign right, which narrowly fails a mark that was set beforehand. It was worst in iron and for both vacancies that were checked, whose contractions came out about twice the measured ones. No compound was checked. The series' departures from straight lines depend on the k-mesh, and are unsure.", "definitions": "Strain and stress are positive in tension. The conventional cell's a lies along x and its b in the plane of x and y, and tensors are listed as xx, yy, zz, yz, xz and xy. The elastic dipole is minus the formation energy's slope in the strain, with the atoms' chemical potentials fixed. The relaxation volume is that energy's slope in the pressure, where 1 Å³ is 6.24 meV/GPa. It's the crystal's change of volume at a fixed number of sites. An atom's listed neighbours are only its nearest, and may leave out bonds that are over about a tenth longer. Under biaxial strain the crystal is a film on the named plane with a free face, and under uniaxial stress a bar along the named direction with free sides, both by linear elasticity.", "notes": [], "host_crystal": {"space_group": "P2_13", "a_b_c_Å": {"PBEsol": [4.385, 4.385, 4.385], "r²SCAN": [4.382, 4.382, 4.382], "RPBE": [4.458, 4.458, 4.458]}, "volume_per_atom_Å3": {"PBEsol": 10.54, "r²SCAN": 10.52, "RPBE": 11.08}, "bulk_modulus_GPa": {"PBEsol": 241, "r²SCAN": 246, "RPBE": 208}, "elastic_constants_in_PBEsol_GPa": {"C11": 406, "C12": 159, "C44": 131}}, "structure_in_PBEsol": {"point_group_within_0.04_Å": "3", "in_words": "One Cu has 7 Si at 2.37 to 2.47 Å, and lies on a site of Co, which in the perfect crystal has 7 neighbours at a mean 2.35 Å.", "nearest_atoms_Å": ["Cu 0.00 0.00 0.00", "Si -1.36 -1.36 -1.36", "Si 0.03 0.86 -2.23", "Si 0.86 -2.23 0.03", "Si -2.23 0.03 0.86", "Si 2.30 0.03 0.89", "Si 0.03 0.89 2.30", "Si 0.89 2.30 0.03"]}, "Bader_charges_and_volumes_in_PBEsol": "Cu -0.21 e and 10.7 Å³; the perfect host's Co -0.54 e and 11.1 Å³; the perfect host's Si +0.54 e and 10.0 Å³", "elastic_dipole_eV": {"PBEsol": [3.8, 3.8, 3.8, 0.7, 0.7, 0.7], "r²SCAN": [4.1, 4.1, 4.1, 0.7, 0.7, 0.7], "RPBE": [3.7, 3.7, 3.7, 0.7, 0.7, 0.7]}, "relaxation_volume_Å3": {"PBEsol": 2.6, "r²SCAN": 2.6, "RPBE": 2.8}, "slopes_of_the_formation_energy": {"meV_per_%_of_biaxial_strain": {"(0 0 1)": {"PBEsol": -47, "r²SCAN": -50, "RPBE": -45}}, "meV_per_%_of_strain_under_uniaxial_stress": {"[1 0 0]": {"PBEsol": -17, "r²SCAN": -18, "RPBE": -16}}}, "agreement_of_the_methods": "Each of the defect's volumes and slopes has 3 methods. Of the 3 that aren't close to zero, they agree on every sign, and their range is a median 11% of the largest size.", "series_in_PBEsol": {"hydrostatic_pressure": {"volume_change_%": [-1.5, 0.0, 1.5], "pressure_GPa": [3.76, 0.0, -3.48], "defect": {"change_in_formation_energy_meV": [58, 0, -57], "mean_distance_from_Cu_to_its_7_nearest_Si_Å": [2.408, 2.422, 2.435]}}, "biaxial_strain_on_(0 0 1)": {"strain_%": [-2.0, -1.0, 0.0, 1.0, 2.0], "stress_GPa": [-9.63, -4.6, 0.0, 4.21, 8.05], "volume_change_per_unit_strain": 1.22, "defect": {"change_in_formation_energy_meV": [97, 48, 0, -46, -89], "mean_distance_from_Cu_to_its_7_nearest_Si_Å": [2.4, 2.41, 2.422, 2.433, 2.444]}}, "uniaxial_stress_along_[1 0 0]": {"strain_%": [-1.0, 0.0, 1.0], "stress_GPa": [-3.31, 0.0, 3.02], "volume_change_per_unit_strain": 0.44, "defect": {"change_in_formation_energy_meV": [17, 0, -16], "mean_distance_from_Cu_to_its_7_nearest_Si_Å": [2.417, 2.422, 2.426]}}}, "run_times": ["PBEsol relaxation, in the DFT code (128 atoms): 33 s on 32 vCPUs (AMD EPYC).", "PBEsol relaxation and search for lower states of the perfect supercell, in the DFT code (128 atoms): 75 s on 32 vCPUs (AMD EPYC).", "PBEsol relaxation and search for lower states, in the DFT code (128 atoms): 234 s on 32 vCPUs (AMD EPYC).", "PBEsol relaxations and searches for lower states under strain of the perfect supercell, in the DFT code, 3 runs (128 atoms): 165 to 366 s each on 32 vCPUs (AMD EPYC).", "PBEsol relaxations and searches for lower states under strain, in the DFT code, 3 runs (128 atoms): 603 to 2,173 s each on 32 vCPUs (AMD EPYC, Intel Xeon).", "r²SCAN relaxation and search for lower states of the perfect supercell, in the DFT code (128 atoms): 139 s on 32 vCPUs (AMD EPYC).", "r²SCAN relaxation and search for lower states, in the DFT code (128 atoms): 613 s on 32 vCPUs (AMD EPYC).", "RPBE relaxation and search for lower states of the perfect supercell, in the DFT code (128 atoms): 73 s on 32 vCPUs (AMD EPYC).", "RPBE relaxation and search for lower states, in the DFT code (128 atoms): 297 s on 32 vCPUs (AMD EPYC)."]}